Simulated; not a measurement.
{"formula": "Y2PtZn", "space_group": "Fm-3m", "property": "orbital make-up of the electronic states", "method": {"name": "r²SCAN, with Löwdin's projections of the states", "program": "our DFT code", "known_error": "In our tests on 61 crystals, our DFT code and VASP agreed within 0.05 eV on a centre and 1 point on a share nine times in ten, but another choice of orbitals often changes a share by 10 to 60% of itself, and typically moves a centre by 0.1 eV, or by 0.3 for an early metal's d and 0.7 for a metal's p."}, "notes": ["Our DFT code projects the states on free atoms' orbitals, made orthogonal by Löwdin's method, and our own script averages over energy, so counts and shares are approximate.", "A shell's centre is the mean energy of the middle 80% of its filled states, over all its element's atoms, and its marks are the means around their 10% and 90% points. Its count includes its share of the bonds, so a formally empty shell has one too.", "In our tests against measurement (in arXiv:1505.05245 and arXiv:2007.11150), r²SCAN put the d states of Zn and Cd 1.6 to 3.2 eV too high.", "Energies are from the Fermi level, and states are counted down to −12 eV, or −17 for Y 4d and Zn 3d. A shell may have gaps between its marks, so its centre is a mean and needn't be a level. Weight in a distant band can pull a mark far out, and the centre too.", "Densities of states are of both spins, and are converged to about 5%, except beside narrow peaks and in dips. Those at the Fermi level are averaged over about 0.1 eV, so beside a steep edge they take in its tail.", "The rest of the states lies in shells that aren't named, such as most elements' outer s, or in no orbital, as between the atoms. Most metals' empty p shells aren't projected on, so their neighbours' counts and shares take in part of that weight.", "The d shell of Y is wide enough to take in part of the neighbours' states, so its weight in the filled states and at the Fermi level can be too high.", "These states are calculated without spin–orbit coupling, which would split Pt 5d."], "caution": "The crystal's structure or ground state is in some doubt; see the notes after the results.", "values": {"filled_shells": {"Y 4d": {"electrons_per_atom": 2.3, "centre_eV": -2.39, "lower_mark_eV": -4.9, "upper_mark_eV": -0.4}, "Pt 5d": {"electrons_per_atom": 9.0, "centre_eV": -3.47, "lower_mark_eV": -4.0, "upper_mark_eV": -2.6}, "Zn 3d": {"electrons_per_atom": 9.9, "centre_eV": -7.49, "lower_mark_eV": -7.5, "upper_mark_eV": -7.4}}, "states_at_the_fermi_level_per_eV_per_atom": 0.45, "mean_states_per_eV_per_atom_in_ranges_from_the_fermi_level": {"−1.5 to 0 eV": 0.56, "−0.3 to 0 eV": 0.52, "0 to 0.3 eV": 0.44, "0 to 1.5 eV": 0.74}, "shares_at_the_fermi_level_percent": {"Y 4d": 55, "Pt 5d": 10, "the rest": 35}, "states_at_the_fermi_level_per_eV_per_atom_of_its_element": {"Y 4d": 0.5, "Pt 5d": 0.18, "Zn 3d": 0.008}}, "structure": {"cell": {"a": 7.027}, "sites": [["Y", "8c", 0.25, 0.25, 0.25], ["Pt", "4a", 0, 0, 0], ["Zn", "4b", 0.5, 0.5, 0.5]], "relaxed_in": "r²SCAN", "starting_structure": "a calculated one from the Alexandria database"}, "ground_state": {"method": "r²SCAN", "program": "our DFT code", "energy_above_hull_meV_per_atom": 41, "magnetic_order": "none"}, "notes_on_the_results": {"notes": ["Within 1.5 eV of the Fermi level the density of states, per eV and atom and averaged over about 0.1 eV, is highest (1.72) at +1.00 eV. It stays above half of that from +0.83 to +1.18 eV. Within 1.5 eV of the Fermi level it is lowest (0.40) at the lower end of that range.", "The remaining notes are on the crystal's structure and ground state.", "The crystal lies 41 meV per atom above another structure of this formula, one from Alexandria in space group P2_1/m."]}, "run_times": {"this_property": ["Our DFT code, r²SCAN single point with density of states (4 atoms, 9×9×9 k-mesh, 16×16×16 k-mesh for the density of states): 20 s on 4 vCPUs (Intel Xeon)."]}}